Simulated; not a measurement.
{"formula": "Cs2SrI4", "space_group": "C2/m", "property": "effective masses", "method": {"name": "r²SCAN+rVV10 without spin–orbit coupling or phonons, as the bare bands' conductivity masses, averaged over each edge's carriers at 300 K", "program": "The DFT code and BoltzTraP2 26.3.1", "known_error": "In our tests against HSE06 with spin–orbit coupling, r²SCAN's mean masses were 8% off for the electrons of 12 semiconductors and 13% off for the holes of nine, which were mostly too light."}, "notes": ["A carrier's mass is the harmonic mean over directions.", "The distance to the next band is the least at one k-point, among the states within 0.1 eV of the edge.", "Spin–orbit coupling on its heavy atoms can change the masses markedly.", "Coordinates of k are in the reciprocal axes of the conventional cell.", "The remaining notes are on the crystal's structure and ground state.", "The gap of a halide in r²SCAN+rVV10 is typically 25 to 35% too narrow, by our tests.", "With spin–orbit coupling a gap in r²SCAN+rVV10 is usually too narrow, so it needn't be nearer the real one than the gap without."], "structure": {"cell": {"a": 14.782, "b": 4.915, "c": 10.254, "beta": 115.59}, "sites": [["Cs", "4i", 0.3458, 0, 0.3309], ["Sr", "2a", 0, 0, 0], ["I", "4i", 0.0655, 0, 0.3467], ["I", "4i", 0.3406, 0, 0.9442]], "relaxed_in": "r²SCAN+rVV10", "starting_structure": "a calculated one from the Alexandria database"}, "values": {"electron_mass_mₑ": 0.59, "electron_masses_by_direction_mₑ": {"along b": 0.35, "at 13° from a": 0.59, "at 13° from the normal to the ab plane": 1.8}, "electron_density_of_states_mass_mₑ": 0.69, "effective_density_of_conduction_states_at_300_K_per_cm3": 1.4e+19, "conduction_bottom_at": "zone-boundary point k = (1, 0, 0)", "distance_to_the_next_conduction_band_eV": 1.11, "hole_mass_mₑ": 1.1, "hole_masses_by_direction_mₑ": {"along [10−1]": 0.51, "along b": 1.9, "at 22° from [101]": 3.0}, "hole_density_of_states_mass_mₑ": 1.3, "effective_density_of_valence_states_at_300_K_per_cm3": 3.8e+19, "valence_top_at": "Γ", "distance_to_the_next_valence_band_eV": 0.2}, "ground_state": {"method": "r²SCAN+rVV10", "program": "dft", "energy_above_hull_meV_per_atom": 13, "magnetic_order": "none"}, "run_times": {"this_property": ["r²SCAN+rVV10 single point with band energies (7 atoms, 30 k-points, bands at 55 k-points): 33 s on 4 vCPUs (Intel Xeon).", "r²SCAN+rVV10 single point with band energies, 4 runs (7 atoms, 30 k-points): from 12 s (bands at 213 k-points) to 19 s (bands at 320 k-points) on 16 vCPUs (Intel Xeon), summing to 57 s.", "BoltzTraP2, band interpolation and Boltzmann transport (7 atoms, 5 bands, 483 irreducible k-points): 5 s on 4 vCPUs (AMD EPYC).", "Together these used 18 vCPU-minutes."]}}